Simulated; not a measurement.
{"formula": "CoPt6In", "space_group": "P4/mmm", "property": "magnetic ground state among collinear orders", "method": {"name": "r²SCAN", "program": "dft", "known_error": "On metals of V to Ni other than oxides and halides in our tests, it told rightly whether a magnet has a net moment or is an antiferromagnet in 82 of 96, made strong magnets' net moments 14% too large on average, and gave moments to 13 of 22 that have no magnetic order. Its competing phases and elements may have used any of our builds. Put on one zero, their energies agreed within 0.13 meV per atom in nine of ten, but about one magnetic run in fifty ended in another state."}, "notes": ["The moments are spins alone, and a site's is that within a sphere whose radius is about 0.4 of its atom's shortest bond.", "A label such as Pt1 counts that element's sites, in the structure's order.", "The values with spin–orbit coupling rest on a further run, with no atom moved and the spins started along c. All the others leave it out.", "The polarisation is averaged over about 0.1 eV.", "Moments that are too large can reverse the polarisation's sign, as they do in iron.", "r²SCAN puts the magnetic metals Cr, Fe and Co too low in energy beside many of their compounds, so one that has been made can seem unstable, most of all where that element is among its competing phases.", "In our tests r²SCAN made most magnetic metals' net moments too large, a few by over half. A weak moment can be several times too large, and even a large one may not be real."], "caution": "Some of these results are doubtful; see the notes after them.", "values": {"magnetic_order": "ferromagnetic", "kind_of_order_is_decided_in_this_method": true, "net_moment_μB_per_formula_unit": 3.58, "magnetisation_T": 0.34, "site_moments_μB": {"Co": 2.39, "Pt1": 0.28, "Pt2": 0.14, "Pt3": 0.22}, "spin_polarisation_at_fermi_level_percent": 4, "with_spin_orbit": {"sizes_of_spin_moments_μB": {"Co": 2.38, "Pt": {"from": 0.13, "to": 0.31}}, "net_spin_moment_μB_per_formula_unit": 3.62}, "without_it_on_the_same_k_points": {"sizes_of_spin_moments_μB": {"Co": 2.41, "Pt": {"from": 0.16, "to": 0.34}}, "net_spin_moment_μB_per_formula_unit": 3.85}, "list_of_orders": [{"order": "parallel spins", "energy_meV_per_magnetic_atom": 0}, {"order": "spins opposed in all of the Co–Co pairs at 3.93 Å and none at 7.94 Å", "energy_meV_per_magnetic_atom": 5.1}, {"order": "spins opposed in none of the Co–Co pairs at 3.93 Å and all at 7.94 Å", "energy_meV_per_magnetic_atom": 7.4}, {"order": "spins opposed in all of the Co–Co pairs at 3.93 Å and half at 7.94 Å", "energy_meV_per_magnetic_atom": 9.3}]}, "structure": {"cell": {"a": 3.938, "c": 7.923}, "sites": [["Co", "1a", 0, 0, 0], ["Pt", "1c", 0.5, 0.5, 0], ["Pt", "1d", 0.5, 0.5, 0.5], ["Pt", "4i", 0, 0.5, 0.2378], ["In", "1b", 0, 0, 0.5]], "relaxed_in": "r²SCAN", "starting_structure": "a calculated one from the Alexandria database"}, "ground_state": {"method": "r²SCAN", "program": "dft", "energy_above_hull_meV_per_atom": 13}, "notes_on_the_results": {"notes": ["By their coarse meshes of k-points, the list's energies can be several meV off.", "This is the lowest state found from eight collinear starts. The list's distances and energies, per Co, are from rougher runs with fewer k-points, on the structure relaxed from parallel spins. With the two compared states relaxed and with the full k-points, the best other state of short period lies 16.3 meV per Co higher. An order that turns over less often, as with two layers up and two down, or unevenly, as with one spin in four, lies closer to parallel spins, at +9.6 meV per Co with the full k-points, but isn't counted as the best other state. The list leaves out further states, from +25 up."]}}